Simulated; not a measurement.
{"formula": "C8H6CrO4", "space_group": "P-1", "property": "band gap under pressure", "method": {"name": "r²SCAN+rVV10, from cells of slightly less and more volume with the shape and atoms relaxed, at 0 K", "program": "dft", "known_error": "In our tests of r²SCAN on nine mostly stiff crystals without moments, the gap's dE/d ln V was on average 1.0 eV from the measured one and its dE/dP 7 meV per GPa, though a soft crystal's error per GPa can be many times that."}, "notes": ["Its molecules, chains or layers are only weakly bound to one another, so the modulus, and any slope per GPa, is rough.", "The remaining notes are on the crystal's structure and ground state.", "In a crystal of molecules, the gap in r²SCAN+rVV10 was typically 35 to 45% narrower than by G₀W₀ in our tests."], "caution": "Some of these results are doubtful; see the notes after them.", "structure": {"cell": {"a": 6.252, "b": 6.559, "c": 10.789, "alpha": 82.72, "beta": 81.37, "gamma": 71.85}, "sites": [["Cr", "2i", 0.1635, 0.0998, 0.2452], ["H", "2i", 0.0544, 0.3125, 0.4682], ["H", "2i", 0.0728, 0.469, 0.7923], ["H", "2i", 0.2576, 0.5614, 0.6644], ["H", "2i", 0.2679, 0.4574, 0.1252], ["H", "2i", 0.4507, 0.2372, 0.3749], ["H", "2i", 0.5512, 0.2757, 0.1457], ["C", "2i", 0.0492, 0.2021, 0.0903], ["C", "2i", 0.0687, 0.0207, 0.7181], ["C", "2i", 0.0884, 0.3575, 0.3688], ["C", "2i", 0.0868, 0.5699, 0.7061], ["C", "2i", 0.2759, 0.9067, 0.379], ["C", "2i", 0.3202, 0.3133, 0.3141], ["C", "2i", 0.3761, 0.3375, 0.1852], ["C", "2i", 0.3807, 0.8952, 0.1548], ["O", "2i", 0.0238, 0.7492, 1.0044], ["O", "2i", 0.2192, 0.0906, 0.6899], ["O", "2i", 0.3434, 0.7685, 0.454], ["O", "2i", 0.4791, 0.23, 0.9013]], "relaxed_in": "r²SCAN+rVV10", "starting_structure": "a measured one from the Crystallography Open Database"}, "values": {"gap_slope_with_pressure_meV_per_GPa": 28.9, "gap_slope_with_log_volume_eV": -0.32, "least_direct_gap_slope_with_log_volume_eV": 0.03, "hydrostatic_bulk_modulus_GPa": 11.0}, "ground_state": {"method": "r²SCAN+rVV10", "program": "dft", "energy_above_hull_meV_per_atom": 424, "band_gap_eV": 3.12, "magnetic_order": "none"}, "notes_on_the_results": {"notes": ["With 2% less and more volume (steps of 0.02 in ln V), and the shape and atoms relaxed, the pressure changes by +0.24 and −0.20 GPa, which is a bulk modulus of 11.0 GPa. Each 1% of volume changes a by 0.29%, b by 0.38% and c by 0.28%, and the angles too.", "The r²SCAN+rVV10 gap changes by +7 meV when squeezed and by −6 meV when stretched, so dE/d ln V is −0.32 eV and dE/dP is 28.9 meV per GPa.", "The least direct gap changes by −1 meV when squeezed and by 0 meV when stretched, so its dE/d ln V is 0.03 eV and its dE/dP is −2.3 meV per GPa.", "A slope of under 1 eV in the volume is within the method's error, so even its sign is unsure.", "The remaining notes are on the crystal's structure and ground state.", "Its volume ends 6% smaller than in the measured structure from which it began. The calculation leaves out thermal and zero-point expansion."]}, "run_times": {"this_property": ["r²SCAN+rVV10 relaxation in a fixed cell, 11 runs (38 atoms, 108 k-points): from 20 s (1 step) to 2.0 min (9 steps) on 16 vCPUs, summing to 11 min.", "r²SCAN+rVV10 single point with band energies, 3 runs (38 atoms, 24 k-points, bands at 78 k-points): 12 to 20 s each on 16 vCPUs, summing to 47 s.", "Together these used 3.1 vCPU-hours."]}}